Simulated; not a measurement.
{"material": "rutile TiO₂, as a (101) film at −3% biaxial strain", "wanted": "its permittivity, soft modes and gap, as a capacitor's dielectric", "series": ["rutile TiO₂, as a (hkl) film at −3% biaxial strain: the film's plane changes", "rutile TiO₂, as a (101) film under biaxial strain: the strain changes"], "method": "Plane-wave PAW DFT in VASP 6.6.1 (a patched build, r10), at 0 K and without spin, in a neutral periodic cell, Ti₈O₁₆. It has a cutoff of 600 eV, mostly the GW potentials, a correction for Pulay stress, and 16 k-points, moved a quarter of a step off Γ. The learned potential PET-MAD searched for distortions from 33 shaken starts, and PBEsol relaxed its lowest minimum. Each functional relaxed the atoms and the lattice itself, and went on downhill wherever a vibration at Γ was unstable, alone or with a strain, whose stiffness was taken from the learned potential. So only distortions with this cell's period were tried. The film is a bulk cell with no surfaces, which can stretch and shear out of its plane. Its strain is counted from the stress-free cell's lattice in the same functional, made tetragonal at its own volume, and is positive in tension. Force constants are by central differences: along all 69 directions in PBEsol, and along the soft and polar ones (14 in r²SCAN+rVV10 and 14 in the LDA) in the others, with PBEsol's between the rest. Optical permittivities and Born charges are by perturbation theory, which VASP doesn't have for meta-GGAs. So each permittivity that is labelled r²SCAN+rVV10 has that functional's structure and forces, but PBEsol's optical part and Born charges on that structure. For fields of 1 MV/cm, the atoms are relaxed at fixed strain under the field's forces on their zero-field Born charges, with the symmetry that the field leaves. Gaps are on a finer mesh through Γ. A hybrid's is for the r²SCAN+rVV10 structure, as PBEsol's gap there plus the hybrid's change from it on a coarse mesh. The dielectric-dependent hybrid is PBE0 with its share of exact exchange set to 1 over PBEsol's mean optical permittivity there. G₀W₀'s gap is likewise PBEsol's plus its change, from PBEsol's orbitals in the primitive cell, with full-frequency screening and the basis extrapolated from cutoffs of 250 and 400 eV.", "definitions": "Permittivities are relative and at fixed strain, for one domain with classical ions at 0 K, and have no part from moving walls, hopping defects or carriers. a, b and c are the conventional axes of the ideal rutile structure, as this cell deforms them. Where it shears them, values along a, b and c are along the three perpendicular directions that lie nearest to them. A mean is a third of the trace. A numerical range is for every force constant being 0.1 eV/Å² stiffer or softer, and a permittivity is given as over a value where a direction that carries a dipole is too flat to resolve. The permittivity between two fields is the change in electric displacement over the change in field, each applied to the relaxed cell. An axis's soft mode is the lowest transverse vibration that gives at least a tenth of the ions' permittivity along it, or else the one that gives most. Where several give about a tenth, a slight change in the forces can change which that is. Even with no strain, a film's plane can split equal vibrations, and so their share. A negative frequency is an imaginary one. A polar distortion is one that allows a polarisation which the ions on their ideal sites wouldn't, and may be only a dopant's off-centring. Shifts are from the nearest ideal sites, less the anions' mean shift. Their polarisation has no part from the electrons, and includes that of the atoms that move around a dopant or vacancy, which isn't ferroelectricity. Space groups hold within 0.012 Å, and coordinations are Hoppe's effective ones. A cell's framework is the bonds of the cations on Ti's sites, up to 1.3 times each one's mean length. The cell counts as its phase while it keeps most of the ideal framework's bonds, gains few others, and keeps roughly its shape, so it may be tilted, distorted, or rebuilt around a dopant.", "known_errors": ["Against measurements, where the first method is judged by marks that were set beforehand. In these checks alone, a cell with any polar distortion counts as having a 1/ε of 0, since none of the measured crystals is ferroelectric.", "1/ε of rutile, anatase, SnO₂ and GeO₂ at room temperature, in r²SCAN+rVV10, PBEsol and the LDA: 7 values are off by a mean 27%, 31% and 21%, or with signs −23%, −31% and −19% (mark 20%). That misses.", "1/ε of rutile, titanates and BaZrO₃ under 50 K, in r²SCAN+rVV10, PBEsol and the LDA: 6 values are off by a mean 32%, 49% and 31%, or with signs −27%, −49% and −2.7% (mark 20%). That misses.", "1/ε between undoped oxides or their axes, in r²SCAN+rVV10, PBEsol and the LDA: 20 changes are off by 23%, 24% and 26% of their mean size (mark 50%); the sign is right in 20, 20 and 20 of 20 (mark 80%). That passes. Scored again afterwards, with each polar cell's own permittivity: 20 changes are off by 24%, 26% and 26% of their mean size; the sign is right in 20, 19 and 20 of 20.", "Anatase's soft mode under strain, with no measurement on strained rutile, in r²SCAN+rVV10, PBEsol and the LDA: 3 changes are off by 113%, 121% and 62% of their mean size (mark 50%); the sign is right in 3, 3 and 3 of 3 (mark 100%). That misses.", "SrTiO₃'s permittivity between ±1 MV/cm at room temperature, from a fit that is probably extrapolated, and which of two directions in rutile a field lowers more, in r²SCAN+rVV10, PBEsol and the LDA: 1 value is off by 39%, 54% and 17%, or with signs 39%, 54% and 17% (mark 30%); the sign is right in 1, 1 and 1 of 1 (mark 100%). That misses.", "Undoped oxides' soft modes at room temperature, in r²SCAN+rVV10, PBEsol and the LDA: 11 values are off by a mean 17%, 27% and 15%, or with signs −14%, −27% and −9% (mark 15%). That misses.", "Lattice constants from rutile to RuO₂, IrO₂ and SnO₂, in r²SCAN+rVV10, PBEsol and the LDA: 6 changes are off by 10%, 17% and 16% of their mean size (mark 20%); the sign is right in 6, 6 and 6 of 6 (mark 100%). That passes.", "Undoped oxides' lattice constants at room temperature, in r²SCAN+rVV10, PBEsol and the LDA: 12 values are off by a mean 0.2%, 0.3% and 1.2%, or with signs −0.2%, −0.3% and −1.2% (mark 0.5%). That passes.", "Undoped oxides' optical permittivity, which for the first method is PBEsol's on its structure, in r²SCAN+rVV10, PBEsol and the LDA: 7 values are off by a mean 15%, 16% and 15%, or with signs 15%, 16% and 15% (mark 10%). That misses.", "Undoped oxides' gaps, mostly optical ones, in HSE06, the dielectric-dependent hybrid, r²SCAN+rVV10, PBEsol and the LDA: 18 values are off by a mean 8%, 6%, 29%, 42% and 40%, or with signs −2.6%, 3.0%, −29%, −42% and −40% (mark 10%); 11 changes are off by 38%, 20%, 38%, 48% and 43% of their mean size (mark 50%); the sign is right in 10, 11, 10, 9 and 10 of 11 (mark 80%). That passes.", "Undoped rutile TiO₂ is much too soft here. Its permittivity in r²SCAN+rVV10 is about 270 along a and 440 along c, against a measured 90 and 167 at room temperature, and 115 and 251 at 4 K (Samara and Peercy). So it probably turns polar too readily with strain or dopants. In PBEsol even the stress-free crystal distorts, by its vibration at (½, ½, ¼), which the real one doesn't.", "A ferroelectric cell's permittivity is that of one frozen domain. So a dopant or strain that makes it more polar can lower it here, and yet raise it at room temperature, by bringing the Curie point nearer. No such permittivity has a check against measurements.", "A finer k-mesh moved a soft mode's force constant by up to 0.1 eV/Å² in rutile, anatase and SrTiO₃, which is about 3% of a permittivity of 100, and 30% of one of 1,000. Equivalent axes can differ by as much. Four cases were repeated whole on finer meshes, which moved their gaps by under 1%.", "In the first 63 repeats in Quantum ESPRESSO, with other potentials, PBEsol's 1/ε differed by a median 3%. Soft crystals differed more: KTaO₃'s permittivity was about 330 here and 2,500 there, and BaO's 109 and 75.", "The learned potential slightly favours polar forms. Of the first 135 cells that were searched again from another seed, two ended lower, by 1 and 4 meV per formula unit. "], "static_permittivity_normal_to_the_film": {"r²SCAN+rVV10": 289, "PBEsol": 540, "LDA": 245}, "static_permittivity_along_a_b_c": {"r²SCAN+rVV10": [192, 146, 225], "PBEsol": [307, 199, 392], "LDA": [178, 129, 191]}, "mean_static_permittivity": {"r²SCAN+rVV10": 188, "PBEsol": 299, "LDA": 166}, "principal_static_permittivities": {"r²SCAN+rVV10": [125, 146, 291], "PBEsol": [156, 199, 540], "LDA": [120, 129, 248]}, "optical_permittivity_along_a_b_c": {"PBEsol on the r²SCAN+rVV10 structure": [7.66, 7.51, 8.69], "PBEsol": [7.62, 7.48, 8.69], "LDA": [7.71, 7.55, 8.73]}, "normal to the film": {"static_permittivity's_numerical_range": {"r²SCAN+rVV10": [272, 308], "PBEsol": [481, 610], "LDA": [233, 258]}, "permittivity_between_fields_of_±1_MV_per_cm": {"r²SCAN+rVV10": 235, "PBEsol": 308, "LDA": 214}, "polarisation_gained_in_each_field_uC_per_cm2": {"r²SCAN+rVV10": [20.71, 20.71], "PBEsol": [27.19, 27.19], "LDA": [18.84, 18.84]}, "energy_stored_in_each_field_J_per_cm3": {"r²SCAN+rVV10": [9.31, 9.31], "PBEsol": [10.66, 10.66], "LDA": [8.8, 8.8]}}, "soft_mode_along_a_b_c_per_cm": {"r²SCAN+rVV10": [118, 92, 118], "PBEsol": [87, 75, 87], "LDA": [125, 93, 125]}, "its_share_of_the_ions'_permittivity": {"r²SCAN+rVV10": [0.8, 0.21, 0.57], "PBEsol": [0.82, 0.32, 0.72], "LDA": [0.85, 0.2, 0.43]}, "the_cell's_lowest_and_highest_optical_vibration_per_cm": {"PBEsol": [49, 842]}, "gap_eV": {"r²SCAN+rVV10": 2.22, "PBEsol": 1.83, "LDA": 1.81, "HSE06": 3.42, "dielectric-dependent hybrid": 2.99, "G₀W₀": 3.52}, "dielectric-dependent_hybrid's_share_of_exact_exchange": 0.126, "space_group": {"r²SCAN+rVV10": "P2_1/c", "PBEsol": "P2_1/c", "LDA": "P2_1/c"}, "a_b_c_A": {"r²SCAN+rVV10": [4.523, 4.446, 2.971], "PBEsol": [4.531, 4.455, 2.961], "LDA": [4.496, 4.415, 2.939]}, "angles_deg": {"r²SCAN+rVV10": [90.0, 87.2, 90.0], "PBEsol": [90.0, 87.2, 90.0], "LDA": [90.0, 87.1, 90.0]}, "volume_per_formula_unit_A3": {"r²SCAN+rVV10": 29.84, "PBEsol": 29.85, "LDA": 29.14}, "mean_polar_shift_of_Ti_along_a_b_c_A": {"r²SCAN+rVV10": [0.0, 0.0, 0.0], "PBEsol": [0.0, 0.0, 0.0], "LDA": [0.0, 0.0, 0.0]}, "as_a_film": {"normal_along_a_b_c": [0.54, 0.0, 0.84], "mean_stress_in_the_plane_GPa": {"r²SCAN+rVV10": -13.4, "PBEsol": -12.3, "LDA": -13.1}, "energy_over_the_stress-free_cell_meV_per_formula_unit": {"r²SCAN+rVV10": 74.2, "PBEsol": 68.4, "LDA": 71.4}}, "what_explains_them_in_r²SCAN+rVV10": {"by_element": {"Ti": {"mean_bond_A": 1.934, "shortest_bond_A": 1.922, "coordination": 6.0, "largest_shift_A": 0.0, "mean_PBEsol_born_charge_along_a_b_c_e": [6.58, 6.41, 7.52]}, "O": {"largest_shift_A": 0.05, "mean_PBEsol_born_charge_along_a_b_c_e": [-3.29, -3.2, -3.76]}}, "framework's_bonds": {"ideal": 48, "lost": 0, "new": 0}, "valence_edge": {"over_the_mean_potential_at_the_oxygen_cores_eV": 122.85, "elements'_shares": {"O": 0.99}}, "conduction_edge": {"over_the_mean_potential_at_the_oxygen_cores_eV": 125.07, "elements'_shares": {"Ti": 0.96}}}, "changes": {"from": "rutile TiO₂, as a (101) film at 0% biaxial strain", "1000 over the static permittivity normal to the film": {"r²SCAN+rVV10": 0.9, "PBEsol": 0.5, "LDA": 0.7, "methods_agree_on_the_sign": "yes"}, "1000 over the mean static permittivity": {"r²SCAN+rVV10": 2.2, "PBEsol": 1.2, "LDA": 1.9, "methods_agree_on_the_sign": "yes"}, "the permittivity between fields of ±1 MV/cm normal to the film": {"r²SCAN+rVV10": -38.0, "PBEsol": -58.0, "LDA": -24.0, "methods_agree_on_the_sign": "yes"}, "the gap, in eV": {"r²SCAN+rVV10": 0.01, "PBEsol": -0.04, "LDA": -0.03, "HSE06": 0.02, "dielectric-dependent hybrid": -0.01, "methods_agree_on_the_sign": "too close to tell"}}, "r²SCAN+rVV10_structure": {"cell_A": [[4.522, 4.446, 0.108], [4.522, -4.446, 0.108], [-4.673, 0.0, -6.049]], "fractional_positions": {"Ti": "0.3750 0.8750 0.7500; 0.1250 0.6250 0.2500; 0.8750 0.3750 0.7500; 0.2500 0.2500 0.5000; 0.6250 0.1250 0.2500; 0.0000 0.0000 0.0000; 0.7500 0.7500 0.5000; 0.5000 0.5000 0.0000", "O": "0.3797 0.1767 0.7465; 0.3703 0.5733 0.7535; 0.0517 0.7547 0.4965; 0.4483 0.7453 0.5035; 0.1203 0.3233 0.2535; 0.1297 0.9267 0.2465; 0.1983 0.4953 0.0035; 0.8703 0.0733 0.7535; 0.8797 0.6767 0.7465; 0.5517 0.2547 0.4965; 0.9483 0.2453 0.5035; 0.6297 0.4267 0.2465; 0.3017 0.0047 0.9965; 0.6983 0.9953 0.0035; 0.6203 0.8233 0.2535; 0.8017 0.5047 0.9965"}}, "run_times": ["a search with the learned potential PET-MAD, 2 runs (24 atoms): 51 to 63 s each on 16 vCPUs (AMD EPYC).", "PBEsol relaxation in VASP, 6 runs (24 atoms): 192 to 577 s each on 16 vCPUs (AMD EPYC, Intel Xeon).", "PBEsol forces on displaced atoms in VASP, 10 runs (24 atoms): 512 to 931 s each on 16 vCPUs (AMD EPYC, Intel Xeon).", "r²SCAN+rVV10 relaxation in VASP, 2 runs (24 atoms): 892 to 1,492 s each on 16 vCPUs (AMD EPYC).", "PBEsol permittivity and Born charges by perturbation theory in VASP, 3 runs (24 atoms): 822 to 1,226 s each on 16 vCPUs (AMD EPYC).", "r²SCAN+rVV10 forces on displaced atoms in VASP, 5 runs (24 atoms): 708 to 782 s each on 16 vCPUs (Intel Xeon).", "r²SCAN+rVV10 relaxation under constant forces in VASP (24 atoms): 1,070 s on 16 vCPUs (AMD EPYC).", "r²SCAN+rVV10 levels on a fine mesh in VASP (24 atoms): 427 s on 16 vCPUs (AMD EPYC).", "PBEsol relaxation under constant forces in VASP (24 atoms): 425 s on 16 vCPUs (AMD EPYC).", "PBEsol levels on a fine mesh in VASP, 3 runs (24 atoms): 205 to 295 s each on 16 vCPUs (AMD EPYC, Intel Xeon).", "LDA relaxation in VASP, 2 runs (24 atoms): 297 to 877 s each on 16 vCPUs (AMD EPYC).", "LDA forces on displaced atoms in VASP, 2 runs (24 atoms): 286 to 914 s each on 16 vCPUs (AMD EPYC, Intel Xeon).", "LDA permittivity and Born charges by perturbation theory in VASP (24 atoms): 1,021 s on 16 vCPUs (AMD EPYC).", "LDA relaxation under constant forces in VASP (24 atoms): 254 s on 16 vCPUs (AMD EPYC).", "LDA levels on a fine mesh in VASP (24 atoms): 132 s on 16 vCPUs (Intel Xeon).", "HSE06 single point in VASP, 2 runs (24 atoms): 667 to 725 s each on 32 vCPUs (AMD EPYC).", "dielectric-dependent hybrid single point in VASP (24 atoms): 648 s on 32 vCPUs (AMD EPYC).", "PBEsol levels corrected by G₀W₀ in VASP (6 atoms): 1,491 s on 32 vCPUs (Intel Xeon)."]}